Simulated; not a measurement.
{"series": "Splitting the dimer of BEtZ2, in the gas", "what_changes": "the ligand Z", "about": "These values are gathered from the members' own records, and the series may have further members that aren't given here. A pair of members is compared in the methods that have both. The methods disagree on it if two put it in opposite orders, each by more than any stated margin, and it's otherwise too close to tell if one is within that margin. Signs are counted likewise. A percentage is null where the mean size is within the margin. Agreement between methods doesn't show that they're right.", "quantities": [{"quantity": "the reaction's enthalpy at 298 K, in kJ/mol", "methods_and_checks": ["Single points, in Gaussian bases, on PBE0-D3(BJ) structures, with shared vibrational and spin–orbit terms. CCSD(T) is in a triple-zeta basis, with MP2's correction to quadruple zeta. A member may never have been made. The check that follows covers only the members that are marked as within it. On 20 measured enthalpies of splitting dimers (halides of Li, Na, K, Al, Ga, In, Sn and Fe, and Al2Me6), ωB97M-V is off by a mean of 5 kJ/mol (3.1%), and passes the marks that were set beforehand."], "members": [{"member": "BH2Et (Z = H)", "note": "The dimer is bridged by 2 H.", "ωB97M-V": 130.3, "PBE0-D3(BJ)": 153.0, "r²SCAN-D4": 146.6, "ωB97M(2)": 133.9, "CCSD(T)": 132.4}, {"member": "BMe2Et (Z = Me)", "note": "The lowest dimer found is a loose pair, with no bonded bridge.", "ωB97M-V": 11.8, "PBE0-D3(BJ)": 11.2, "r²SCAN-D4": 10.4, "ωB97M(2)": 9.6, "CCSD(T)": 11.4}, {"member": "BEtCl2 (Z = Cl)", "note": "The lowest dimer found is a loose pair, with no bonded bridge.", "ωB97M-V": 16.9, "PBE0-D3(BJ)": 15.1, "r²SCAN-D4": 14.0, "ωB97M(2)": 14.6, "CCSD(T)": 15.1}], "agreement": {"margin": 4.0, "all methods": {"on_each_member's_sign": {"agree": 3, "disagree": 0}, "on_each_pair's_order": {"agree": 2, "disagree": 0, "too_close_to_tell": 1}}, "PBE0-D3(BJ) against ωB97M-V": {"on_each_member's_sign": {"agree": 3, "disagree": 0}, "on_each_pair's_order": {"agree": 2, "disagree": 0, "too_close_to_tell": 1}, "mean_difference": 6.77, "mean_absolute_difference_as_percent_of_the_mean_size": 15.8, "mean_absolute_difference_in_changes_between_members_as_percent_of_their_mean_size": 20.7}, "r²SCAN-D4 against ωB97M-V": {"on_each_member's_sign": {"agree": 3, "disagree": 0}, "on_each_pair's_order": {"agree": 2, "disagree": 0, "too_close_to_tell": 1}, "mean_difference": 4.0, "mean_absolute_difference_as_percent_of_the_mean_size": 13.0, "mean_absolute_difference_in_changes_between_members_as_percent_of_their_mean_size": 16.2}, "ωB97M(2) against ωB97M-V": {"on_each_member's_sign": {"agree": 3, "disagree": 0}, "on_each_pair's_order": {"agree": 3, "disagree": 0}, "mean_difference": -0.3, "mean_absolute_difference_as_percent_of_the_mean_size": 5.1, "mean_absolute_difference_in_changes_between_members_as_percent_of_their_mean_size": 5.0}, "CCSD(T) against ωB97M-V": {"on_each_member's_sign": {"agree": 3, "disagree": 0}, "on_each_pair's_order": {"agree": 2, "disagree": 0, "too_close_to_tell": 1}, "mean_difference": -0.0333, "mean_absolute_difference_as_percent_of_the_mean_size": 2.7, "mean_absolute_difference_in_changes_between_members_as_percent_of_their_mean_size": 3.3}}}]}